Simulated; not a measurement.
{"formula": "Ti4Pd", "space_group": "I4/mmm", "property": "Bader charges", "method": {"name": "r²SCAN, with Bader's analysis of the density", "program": "our DFT code", "known_error": "In our tests on over 100 crystals, our DFT code's and VASP's mean charges of an element differed by 0.01 e in the median, and by about 0.3 e at most, in perchlorates, where our DFT code's match a calculation with all the electrons."}, "notes": ["Sites are numbered by element in the order of the structure's list, and are given only where an element's atoms differ by 0.05 e or more.", "A Bader charge is not an oxidation state: in a salt it's usually smaller, and in an alloy it also counts how the atoms share the space.", "Our own script averages the atoms' charges, and gives any maximum of the density on a bond between two like atoms of a non-metal or metalloid to those atoms.", "Electrons between the atoms, as in an electride, count as an atom's unless the density has a maximum there.", "The remaining notes are on the crystal's structure and ground state.", "r²SCAN can give a metal moments that are too large, or that the real one lacks, and can choose the wrong order."], "caution": "The crystal's structure or ground state is in some doubt; see the notes after the results.", "structure": {"cell": {"a": 3.168, "c": 16.468}, "sites": [["Ti", "4e", 0, 0, 0.1977], ["Ti", "4e", 0, 0, 0.4031], ["Pd", "2a", 0, 0, 0]], "relaxed_in": "r²SCAN", "starting_structure": "a calculated one from the Materials Project"}, "values": {"mean_charges_e": {"Ti": 0.4, "Pd": -1.6}, "charges_of_unlike_sites_e": {"Ti1": 0.22, "Ti2": 0.58}, "mean_basin_volumes_Å3": {"Ti": 15.0, "Pd": 22.5}}, "ground_state": {"method": "r²SCAN", "program": "our DFT code", "energy_above_hull_meV_per_atom": 39, "magnetic_order": "antiferromagnetic"}, "notes_on_the_results": {"notes": ["The remaining notes are on the crystal's structure and ground state.", "The crystal's relaxation moved far from the starting structure.", "In its magnetic order, a distortion strains the crystal by up to 0.7%, which is averaged out in the structure that is given."]}, "run_times": {"this_property": ["Our DFT code, r²SCAN single point with Bader charges (10 atoms, 512 k-points, spin-polarised): 3.5 min on 16 vCPUs (AMD EPYC)."]}}